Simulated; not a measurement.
{"formula": "C7H6AgI2NS", "space_group": "P2_1/c", "property": "Bader charges", "method": {"name": "r²SCAN+rVV10, with Bader's analysis of the density", "program": "our DFT code", "known_error": "In our tests on over 100 crystals, our DFT code's and VASP's mean charges of an element differed by 0.01 e in the median, and by about 0.3 e at most, in perchlorates, where our DFT code's match a calculation with all the electrons."}, "notes": ["Sites are numbered by element in the order of the structure's list, and are given only where an element's atoms differ by 0.05 e or more.", "A Bader charge is not an oxidation state: in a salt it's usually smaller, and in an alloy it also counts how the atoms share the space.", "Our own script averages the atoms' charges, and gives any maximum of the density on a bond between two like atoms of a non-metal or metalloid to those atoms.", "The values leave out spin–orbit coupling.", "The remaining notes are on the crystal's structure and ground state.", "r²SCAN+rVV10 puts Cu's and Ag's filled d levels too high, so such a compound's gap is typically 0.6 to 1.1 eV too narrow, and can close.", "With spin–orbit coupling a gap in r²SCAN+rVV10 is usually too narrow, so it needn't be nearer the real one than the gap without."], "caution": "The crystal's structure or ground state is in some doubt; see the notes after the results.", "structure": {"cell": {"a": 10.548, "b": 13.662, "c": 7.584, "beta": 100.65}, "sites": [["Ag", "4e", 0.1413, 0.2422, 0.153], ["C", "4e", 0.1565, 0.6067, 0.12], ["C", "4e", 0.2893, 0.5874, 0.3896], ["C", "4e", 0.33, 0.5579, 0.5665], ["C", "4e", 0.3683, 0.6429, 0.2978], ["C", "4e", 0.4522, 0.5863, 0.65], ["C", "4e", 0.4914, 0.6708, 0.3825], ["C", "4e", 0.4683, 0.1417, 0.941], ["N", "4e", 0.1708, 0.5696, 0.2823], ["H", "4e", 0.0689, 0.5992, 0.0212], ["H", "4e", 0.1018, 0.5257, 0.3221], ["H", "4e", 0.268, 0.5145, 0.635], ["H", "4e", 0.3723, 0.1619, 0.8724], ["H", "4e", 0.4459, 0.2131, 0.1863], ["H", "4e", 0.4878, 0.5648, 0.7879], ["S", "4e", 0.2875, 0.6684, 0.0811], ["I", "4e", 0.0094, 0.639, 0.6435], ["I", "4e", 0.2538, 0.1213, 0.4416]], "relaxed_in": "r²SCAN+rVV10", "starting_structure": "a measured one from the Crystallography Open Database"}, "values": {"mean_charges_e": {"Ag": 0.32, "C": 0.08, "N": -1.35, "H": 0.18, "S": 0.47, "I": -0.52}, "charges_of_unlike_sites_e": {"C1": 0.36, "C2": 0.41, "C3": 0.02, "C4": -0.21, "C5": -0.02, "C6": 0.02, "C7": -0.03, "H1": 0.2, "H2": 0.5, "H3": 0.11, "H4": 0.08, "H5": 0.1, "H6": 0.08}, "mean_basin_volumes_Å3": {"Ag": 24.0, "C": 10.6, "N": 13.8, "H": 5.7, "S": 25.9, "I": 47.6}}, "ground_state": {"method": "r²SCAN+rVV10", "program": "our DFT code", "energy_above_hull_meV_per_atom": 174, "magnetic_order": "none"}, "notes_on_the_results": {"notes": ["The remaining notes are on the crystal's structure and ground state.", "The ground state's band edges weren't searched for again with spin–orbit coupling, so its gap with that may be too wide."]}, "run_times": {"this_property": ["Our DFT code, r²SCAN+rVV10 single point with Bader charges (72 atoms, 40 k-points): 59 s on 16 vCPUs (AMD EPYC)."]}}